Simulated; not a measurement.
{"material": "amorphous SiO₂/largely crystalline HfO₂ with an oxide layer of 75% Ta and 25% Be", "family": "dipole layers between amorphous silica and largely crystalline hafnia", "design": {"dopant": "Ta", "codopant": "Be", "share": 25}, "added_cations_1e14_per_cm2": {"Be": 1.81, "Ta": 5.44}, "method": "Learned potentials made this structure. NEP89 quenched the two films, and PET-MAD relaxed them, and then, with every mass set to 25 u, melted the middle of the stack at 5000 K, held it at 3200 K for 4.5 ps, cooled it to 1400 K in 9 ps and then to 100 K, and relaxed it. r²SCAN at 500 eV (PAW, Γ point, dipole correction) then relaxed it for up to 12 steps, towards 0.12 eV/Å. Atoms tagged 0 stayed where the potentials put them, and those tagged 2 moved as one body. The undoped stacks' and crystalline oxides' values were calculated beforehand in the DFT code, with the same PAW files. A threshold shift is the vacuum step of a blank, which is the same stack with a layer of HfO₂, less this stack's.", "check_against_measurements": "This method missed its check: for six elements, differences between mean shifts were 0.32 V off, where 0.25 was allowed and predicting no change gives 0.44. That supports a large change's direction, and not its size. The other quantities are unchecked. No measured shift was compared for Be.", "limits": "There is no silicon channel, gate metal or fixed charge, and the layer was put at the interface by hand. The potentials have no explicit long-range electrostatics. PET-MAD's energies favour large dipoles more than r²SCAN's do, so it probably exaggerates differences between layers. The slab's free faces can set its gap. The melt's height is fixed by an assumed volume for each oxide, which the added thickness mostly repeats.", "note": "This is one small glass. Its step scatters from glass to glass by 0.6 to 1.2 V, depending on the layer, so only the mean of many is a prediction. A state's shares are as the DFT code divides it among the atoms, and another division would give other shares.", "zero_of_the_shifts": "The blank only adds HfO₂ to HfO₂, which should shift nothing, yet its vacuum step lies 0.26 ± 0.05 V from that of the stack with no layer, for an unknown cause. So the zero of these shifts is unsure by about that much, and those from the blank were mostly more negative than the measured ones. This layer's mean shift is negative from the blank and positive from the stack with no layer, so the calculation doesn't show which way it moves a threshold.", "threshold_shift_of_all_cells_V": {"mean": -0.051, "standard_error": 0.069, "cells": 128, "mean_from_the_stack_with_no_layer": 0.214}, "r2SCAN": {"vacuum_step_hafnia_less_silica_eV": -1.503, "slab_gap_eV": 4.118, "highest_filled_state_shares": {"Si": 0.0, "O": 0.95, "Hf": 0.04, "Ta": 0.0, "Be": 0.0}, "lowest_empty_state_shares": {"Si": 0.0, "O": 0.35, "Hf": 0.14, "Ta": 0.51, "Be": 0.01}, "threshold_shift_V": -0.35, "largest_force_left_eV_per_angstrom": 0.395, "dopants": {"Be": {"effective_coordination_number": 3.13, "oxygen_bond_angstrom": 1.603, "share_of_its_oxygens_on_Si": 0.57, "share_of_its_oxygens_on_Hf": 0.14}, "Ta": {"effective_coordination_number": 4.91, "oxygen_bond_angstrom": 1.942, "share_of_its_oxygens_on_Si": 0.21, "share_of_its_oxygens_on_Hf": 0.68}}, "Si_O_Si_bridges": 43, "oxygens_on_one_Si": 11, "O_O_bonds": 0}, "structure_from_the_learned_potentials": {"cell_angstrom": [10.5, 10.5, 29.0], "elements": "Si Si Si O O O O O Si O O O O O O O O O Si O Si O O O Si O O O O O Si O Si O O Si Si O Si Si Si O O O Si O O O Si O O Si O Si Si O O O O O O O O Si O O O Si Si O Si Si Hf O O Hf Hf O Hf O O O O O O Hf O Hf O Hf Hf O O Hf Hf O O O O Hf O O Hf O O O O Hf Hf Hf O Hf O O O O O Hf O O O O O Hf O Hf Hf O Hf O O O Hf O Hf O O O O O Hf O O O O O Ta O O O O Ta O Be O O O Ta O Ta Be O O Ta Ta O O O O", "tags": "1010001100100101101101001010101101011000111101100110110100011001010110001221222122211212222212121222111211211122111121211121212211112222212111211111111111111111111111111", "positions_angstrom": [[5.918, 9.579, 10.611], [5.356, 6.507, 5.856], [5.581, 1.566, 9.101], [4.18, 5.397, 5.695], [1.628, 4.806, 5.624], [1.114, 8.47, 7.79], [5.04, 2.377, 10.34], [4.965, 6.267, 13.778], [8.049, 5.33, 6.068], [6.78, 2.412, 8.521], [2.13, 2.972, 15.008], [6.089, 2.103, 6.004], [2.906, 4.525, 7.92], [2.426, 6.167, 12.713], [0.042, 10.028, 5.992], [8.519, 3.541, 11.79], [4.67, 3.453, 14.789], [6.75, 5.894, 5.263], [2.887, 5.558, 9.236], [7.426, 9.499, 11.265], [1.043, 8.726, 6.198], [5.4, 8.205, 9.851], [2.514, 9.02, 5.639], [9.442, 9.755, 8.324], [10.416, 1.683, 9.488], [4.476, 9.098, 7.542], [4.811, 10.294, 11.638], [7.927, 3.803, 6.576], [1.095, 1.168, 10.449], [8.487, 1.21, 6.773], [9.618, 4.17, 10.794], [3.562, 2.416, 12.256], [0.017, 8.71, 8.948], [0.344, 4.598, 11.766], [3.513, 2.834, 5.982], [0.939, 10.312, 11.323], [8.52, 2.565, 13.095], [0.571, 7.324, 5.538], [4.574, 1.642, 6.356], [4.758, 7.742, 8.376], [3.694, 0.714, 12.416], [9.023, 1.033, 10.138], [6.152, 0.127, 9.436], [3.482, 8.404, 13.92], [0.358, 5.767, 5.977], [10.283, 3.247, 9.643], [0.899, 9.106, 10.248], [5.62, 6.753, 7.439], [9.351, 6.058, 8.502], [1.618, 6.059, 10.153], [8.872, 5.198, 9.787], [4.083, 9.208, 5.962], [2.267, 10.434, 12.24], [4.464, 3.518, 11.298], [9.804, 0.37, 7.196], [9.638, 7.437, 9.274], [4.896, 7.964, 5.237], [0.142, 5.61, 7.598], [4.504, 1.344, 7.96], [9.993, 10.181, 12.086], [5.617, 4.133, 12.246], [0.369, 1.413, 7.9], [4.37, 0.25, 5.538], [4.575, 4.323, 16.2], [9.456, 5.36, 5.241], [6.177, 4.828, 16.005], [3.315, 7.041, 8.543], [1.158, 6.011, 11.761], [8.546, 0.193, 11.487], [8.207, 6.273, 7.388], [3.06, 4.377, 6.296], [7.349, 2.369, 6.985], [8.269, 4.034, 16.316], [9.89, 5.066, 23.707], [6.393, 7.873, 23.762], [6.235, 7.549, 18.654], [1.144, 9.024, 23.331], [9.892, 10.316, 23.708], [8.141, 3.773, 23.336], [6.867, 1.205, 20.015], [1.142, 7.554, 21.941], [1.14, 5.03, 21.749], [2.891, 5.066, 23.702], [9.432, 7.993, 16.505], [0.474, 8.792, 18.394], [2.892, 1.19, 22.232], [9.864, 0.331, 16.012], [8.144, 9.023, 23.335], [6.389, 2.623, 23.763], [6.391, 1.187, 22.238], [1.141, 3.774, 23.33], [8.139, 2.302, 21.949], [7.92, 2.809, 17.716], [2.893, 6.44, 22.232], [8.014, 2.977, 19.687], [4.65, 10.279, 21.75], [8.825, 5.526, 17.564], [2.893, 7.876, 23.758], [4.647, 5.03, 21.751], [4.642, 3.774, 23.333], [4.335, 0.997, 18.103], [1.527, 0.985, 18.016], [1.135, 10.306, 19.594], [8.142, 7.553, 21.946], [2.971, 3.557, 19.916], [7.835, 5.889, 13.936], [8.141, 5.027, 21.752], [4.485, 10.127, 19.564], [1.38, 4.694, 16.077], [0.559, 9.316, 16.295], [4.644, 7.554, 21.944], [9.89, 1.188, 22.235], [4.634, 8.687, 18.152], [10.162, 3.366, 16.031], [1.636, 3.647, 17.82], [6.303, 3.811, 19.783], [8.141, 10.278, 21.753], [2.945, 7.44, 18.339], [6.391, 5.064, 23.71], [9.774, 0.607, 19.999], [0.47, 8.444, 14.498], [3.291, 5.322, 15.989], [1.14, 10.279, 21.748], [0.467, 1.728, 15.149], [9.895, 7.875, 23.758], [4.674, 4.845, 19.646], [4.645, 9.024, 23.333], [1.14, 2.303, 21.941], [1.054, 4.73, 19.619], [8.333, 8.004, 19.079], [6.147, 6.318, 20.161], [10.24, 6.344, 19.986], [6.393, 6.437, 22.236], [4.642, 2.304, 21.943], [9.891, 6.439, 22.234], [6.392, 10.314, 23.711], [2.893, 10.316, 23.701], [2.615, 8.579, 16.558], [2.89, 2.626, 23.756], [0.013, 5.807, 15.037], [8.001, 10.1, 19.534], [2.762, 8.98, 19.701], [9.892, 2.625, 23.76], [1.144, 6.183, 17.776], [9.956, 3.598, 19.818], [10.402, 6.976, 12.337], [9.725, 7.032, 18.232], [7.826, 1.185, 12.558], [6.25, 9.157, 19.96], [10.027, 2.162, 13.508], [7.618, 10.031, 17.535], [3.611, 9.615, 15.216], [1.908, 0.162, 15.319], [3.558, 6.869, 13.446], [6.806, 7.451, 16.684], [3.766, 4.68, 10.372], [2.802, 6.183, 20.019], [6.217, 4.958, 13.91], [2.852, 1.009, 20.133], [2.946, 2.251, 18.474], [3.512, 2.527, 14.307], [3.94, 0.84, 14.034], [7.696, 3.255, 14.338], [9.668, 7.208, 14.08], [7.319, 9.017, 15.949], [5.523, 9.614, 15.539], [4.344, 3.569, 17.639], [4.604, 6.236, 18.153], [8.199, 8.556, 14.323]]}, "structure_after_r2SCAN": {"cell_angstrom": [10.5, 10.5, 29.0], "elements": "Si Si Si O O O O O Si O O O O O O O O O Si O Si O O O Si O O O O O Si O Si O O Si Si O Si Si Si O O O Si O O O Si O O Si O Si Si O O O O O O O O Si O O O Si Si O Si Si Hf O O Hf Hf O Hf O O O O O O Hf O Hf O Hf Hf O O Hf Hf O O O O Hf O O Hf O O O O Hf Hf Hf O Hf O O O O O Hf O O O O O Hf O Hf Hf O Hf O O O Hf O Hf O O O O O Hf O O O O O Ta O O O O Ta O Be O O O Ta O Ta Be O O Ta Ta O O O O", "tags": "1010001100100101101101001010101101011000111101100110110100011001010110001221222122211212222212121222111211211122111121211121212211112222212111211111111111111111111111111", "positions_angstrom": [[5.956, 9.538, 10.59], [5.356, 6.507, 5.856], [5.591, 1.541, 9.087], [4.18, 5.397, 5.695], [1.628, 4.806, 5.624], [1.114, 8.47, 7.79], [4.967, 2.309, 10.309], [4.905, 6.298, 13.64], [8.049, 5.33, 6.068], [6.78, 2.412, 8.521], [2.015, 2.877, 14.661], [6.089, 2.103, 6.004], [2.906, 4.525, 7.92], [2.372, 6.273, 12.631], [0.042, 10.028, 5.992], [8.498, 3.508, 11.655], [4.501, 3.627, 14.586], [6.75, 5.894, 5.263], [2.87, 5.556, 9.208], [7.486, 9.41, 11.167], [1.043, 8.726, 6.198], [5.406, 8.181, 9.841], [2.514, 9.02, 5.639], [9.442, 9.755, 8.324], [10.447, 1.68, 9.477], [4.476, 9.098, 7.542], [4.87, 10.245, 11.646], [7.927, 3.803, 6.576], [1.123, 1.161, 10.441], [8.487, 1.21, 6.773], [9.654, 4.152, 10.745], [3.569, 2.375, 12.248], [0.017, 8.71, 8.948], [0.397, 4.534, 11.72], [3.513, 2.834, 5.982], [0.969, 10.292, 11.296], [8.459, 2.497, 12.913], [0.571, 7.324, 5.538], [4.574, 1.642, 6.356], [4.758, 7.742, 8.376], [3.735, 0.639, 12.417], [9.058, 1.016, 10.1], [6.169, 0.11, 9.431], [3.54, 8.463, 13.954], [0.358, 5.767, 5.977], [10.325, 3.245, 9.592], [0.93, 9.089, 10.226], [5.62, 6.753, 7.439], [9.351, 6.058, 8.502], [1.575, 6.042, 10.072], [8.891, 5.187, 9.771], [4.083, 9.208, 5.962], [2.303, 10.391, 12.2], [4.416, 3.479, 11.233], [9.804, 0.37, 7.196], [9.629, 7.443, 9.26], [4.896, 7.964, 5.237], [0.142, 5.61, 7.598], [4.504, 1.344, 7.96], [10.015, 10.153, 12.04], [5.609, 4.114, 12.1], [0.369, 1.413, 7.9], [4.37, 0.25, 5.538], [4.521, 4.372, 16.115], [9.456, 5.36, 5.241], [6.18, 4.688, 15.792], [3.315, 7.041, 8.543], [1.129, 5.999, 11.67], [8.572, 0.123, 11.406], [8.207, 6.273, 7.388], [3.06, 4.377, 6.296], [7.349, 2.369, 6.985], [8.145, 3.765, 16.071], [9.833, 4.599, 23.264], [6.336, 7.406, 23.32], [6.281, 7.072, 18.173], [1.086, 8.557, 22.889], [9.835, 9.848, 23.265], [8.083, 3.306, 22.893], [6.773, 0.756, 19.61], [1.085, 7.087, 21.498], [1.083, 4.562, 21.306], [2.833, 4.599, 23.26], [9.464, 7.582, 16.062], [0.148, 8.568, 18.033], [2.835, 0.723, 21.79], [9.71, 0.054, 15.516], [8.086, 8.556, 22.893], [6.331, 2.156, 23.32], [6.334, 0.72, 21.795], [1.084, 3.307, 22.888], [8.082, 1.835, 21.507], [7.802, 2.433, 17.357], [2.835, 5.973, 21.79], [7.982, 2.517, 19.319], [4.593, 9.812, 21.307], [8.55, 5.305, 17.301], [2.835, 7.409, 23.315], [4.59, 4.563, 21.308], [4.585, 3.306, 22.89], [3.949, 0.327, 17.36], [1.268, 0.747, 17.684], [1.047, 9.92, 19.18], [8.085, 7.086, 21.504], [2.896, 3.064, 19.528], [7.781, 5.828, 13.702], [8.084, 4.559, 21.31], [4.329, 9.59, 19.023], [1.236, 4.48, 15.665], [0.468, 9.076, 15.921], [4.587, 7.087, 21.502], [9.832, 0.72, 21.793], [4.588, 8.091, 17.631], [10.072, 3.165, 15.844], [1.621, 3.329, 17.424], [6.256, 3.322, 19.473], [8.084, 9.81, 21.31], [2.968, 6.84, 17.693], [6.334, 4.597, 23.267], [9.694, 0.295, 19.64], [0.489, 8.257, 14.157], [3.121, 5.332, 15.933], [1.083, 9.812, 21.306], [0.366, 1.537, 14.933], [9.838, 7.408, 23.316], [4.648, 4.336, 19.255], [4.588, 8.557, 22.891], [1.082, 1.836, 21.499], [0.985, 4.333, 19.193], [8.234, 7.637, 18.726], [6.048, 5.879, 19.715], [10.18, 5.953, 19.584], [6.336, 5.97, 21.794], [4.585, 1.837, 21.501], [9.834, 5.971, 21.792], [6.335, 9.847, 23.269], [2.836, 9.849, 23.259], [2.428, 8.386, 16.35], [2.832, 2.159, 23.314], [-0.058, 5.548, 14.627], [7.956, 9.687, 19.153], [2.629, 8.503, 19.11], [9.835, 2.158, 23.318], [0.979, 5.849, 17.398], [9.896, 3.223, 19.356], [10.291, 6.896, 12.08], [9.655, 6.723, 17.861], [7.763, 1.114, 12.411], [6.138, 8.731, 19.396], [9.97, 2.098, 13.314], [7.766, 9.849, 17.193], [3.61, 9.666, 15.288], [1.845, 0.056, 15.155], [3.518, 6.984, 13.357], [6.798, 7.373, 16.218], [3.703, 4.65, 10.352], [2.832, 5.723, 19.468], [6.128, 4.962, 13.746], [2.864, 0.551, 19.644], [2.82, 1.873, 18.005], [3.464, 2.586, 14.051], [3.947, 0.827, 14.022], [7.6, 3.153, 14.131], [9.566, 7.071, 13.836], [7.308, 8.988, 15.574], [5.593, 9.682, 15.303], [4.26, 3.148, 17.251], [4.76, 5.585, 17.587], [8.2, 8.491, 13.97]]}, "run_times": ["melt and quench of 2 cells with the learned potential PET-MAD, 64 runs (169 atoms): 2,091 to 5,476 s each on 4 vCPUs (AMD EPYC, Intel Xeon).", "r²SCAN relaxation, 128 runs (169 atoms): 141 to 1,250 s each on 16 vCPUs (AMD EPYC, Intel Xeon).", "HSE06 single point, 4 runs (169 atoms): 439 to 1,078 s each on 16 vCPUs (AMD EPYC, Intel Xeon)."]}